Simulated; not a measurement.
{"material": "amorphous In₃₆Zn₃₆Ge₂₈ oxide", "nominal_atomic_percent": {"Ge": 11.38, "In": 14.63, "O": 59.35, "Zn": 14.63}, "how_its_cells_were_made": "The learned potential PET-MAD-S 1.6 cooled 6 melts of about 96 atoms (starting temperature 3500 to 3900 K) at 76 to 86 K/ps, with its pressure corrected to DFT's, to 45% of their starting temperature, and then to 300 K in a few ps. VASP, in r²SCAN+rVV10 without spin, then relaxed each glass's atoms and volume at 0 K. Springs kept the hot anions from pairing. So fast a quench leaves more disorder than a real glass has, and the composition may really crystallise or unmix.", "cells": 6, "density": {"method": "The volume that VASP's r²SCAN+rVV10 gave after the learned potential's quench.", "known_error": "It was 4% from the measured density (root mean square) in 45 oxide glasses and dense films.", "g_per_cm3": 5.78}, "thermal_conductivity": {"method": "Calculated by the harmonic theory of Allen and Feldman, in r²SCAN+rVV10 without spin, by our plane-wave PAW DFT code. That relaxed each cell's atoms again at its volume, to 0.003 eV/Å, and found its force constants by perturbation theory, at 500 eV and Γ. They were interpolated to 4×4×4 wavevectors, with the long-ranged forces of the Born charges. A mode's diffusivity sums its couplings to the others by the heat flux, and we gave that sum's delta function a Gaussian's standard deviation of 0.99 to 1.1 meV, which is four spacings of the lower half of the modes. The modes have Bose–Einstein statistics, and the structure is frozen at every temperature. Anharmonicity, the long free paths of sound waves, any electrons' heat and a film's interfaces are left out.", "known_error": "It usually reads low, and it failed its check on films. For about 55 bulk oxide glasses at room temperature, it gave a median 0.8 of the measured value, and 0.65 to 1.1 for eight in ten. About a quarter of those were measured as diffusivities, which we multiplied by our own heat capacities. For 19 oxide and nitride films the median was 0.8 too, but that range was 0.5 to 1.6, and it predicted the changes between one laboratory's films no better than assuming none. In–Zn and In–Ga–Zn oxides read 0.45 to 0.75, and no oxide of Hf or Zr could be checked. Other temperatures are nearly unchecked, and the cold values can be much lower still, as Si₃N₄'s was at 100 K.", "numerical_tests": "In tests on three to fourteen oxide cells each, other k-points, a higher cutoff or HSE06 moved the value at 300 K by under 2%. Twice the atoms moved Al₂O₃'s by 2%, and SiO₂'s by −1 ± 8%. VASP's force constants, with our own sum, agreed within 3% in two cells.", "at_300_k_w_per_m_k": 0.721, "its_standard_error_over_the_cells": 0.01, "by_cell_at_300_k_w_per_m_k": {"1": 0.767, "2": 0.758, "3": 0.709, "4": 0.687, "5": 0.716, "6": 0.692}, "thermal_diffusivity_at_300_k_mm2_per_s": 0.287, "by_temperature_w_per_m_k": {"100 K": 0.43, "150 K": 0.552, "200 K": 0.631, "250 K": 0.685, "300 K": 0.721, "400 K": 0.766, "500 K": 0.791, "600 K": 0.805}}, "minimum_thermal_conductivity": {"method": "Cahill and Pohl's formula, for comparison, with the speeds of sound from Voigt's averages of VASP's r²SCAN+rVV10 elastic constants. For those a learned potential proposed how the ions follow a strain.", "known_error": "For about 75 oxides and nitrides, the value at 300 K was a median 1.0 times the measured one, and 0.7 to 1.6 for eight in ten. Such cells' Young's moduli average about a fifth under the measured ones, so the speeds are probably a tenth low.", "longitudinal_and_transverse_speeds_km_per_s": [4.83, 2.44], "at_300_k_w_per_m_k": 0.9, "at_high_temperature_w_per_m_k": 1.0}, "thermodynamics": {"method": "Our harmonic sums over the same r²SCAN+rVV10 modes of our DFT code, at constant volume.", "known_error": "They weren't checked against measurements. They leave out anharmonicity, expansion, the glass transition and the configurational entropy.", "heat_capacity_j_per_g_k": {"100 K": 0.198, "150 K": 0.284, "200 K": 0.349, "250 K": 0.398, "300 K": 0.434, "400 K": 0.48, "500 K": 0.507, "600 K": 0.523}, "vibrational_entropy_at_300_k_j_per_k_and_mole_of_atoms": 21.5, "zero_point_energy_mev_per_atom": 65.6}, "vibrations": {"method": "Our sums over the same harmonic r²SCAN+rVV10 modes and Allen–Feldman diffusivities of our DFT code, with the cells pooled. A participation ratio is 1 where all atoms share a mode's energy equally.", "known_error": "They weren't checked against measurements. In four cells of various glasses, VASP's wavenumbers agreed within about 5 cm⁻¹ (root mean square). So small a cell describes the lowest band poorly, and overstates a localised mode's participation ratio.", "columns": ["per cent of the modes", "their mean diffusivity in mm²/s", "per cent of the conductivity at 300 K", "their mean participation ratio at Γ", "per cent of the infrared intensity at Γ, by the Born charges of every cell"], "by_wavenumber_per_cm": {"0 to 50": [1.9, 0.803, 7.1, 0.22, 0.2], "50 to 100": [9.4, 0.455, 19.2, 0.3, 1.1], "100 to 150": [11.9, 0.379, 19.8, 0.33, 2.3], "150 to 200": [9.8, 0.349, 14.7, 0.4, 3.9], "200 to 250": [9.1, 0.277, 10.4, 0.4, 5.5], "250 to 300": [7.6, 0.207, 6.2, 0.38, 6.1], "300 to 350": [6.4, 0.174, 4.2, 0.3, 7.0], "350 to 400": [5.2, 0.171, 3.1, 0.24, 9.7], "400 to 450": [5.5, 0.2, 3.6, 0.23, 12.5], "450 to 500": [5.7, 0.216, 3.7, 0.22, 11.8], "500 to 550": [5.6, 0.203, 3.1, 0.22, 9.0], "550 to 600": [5.1, 0.166, 2.1, 0.18, 5.2], "600 to 650": [3.3, 0.111, 0.8, 0.1, 3.5], "650 to 700": [2.7, 0.089, 0.5, 0.09, 5.0], "700 to 750": [3.5, 0.103, 0.7, 0.1, 7.0], "750 to 800": [4.0, 0.101, 0.6, 0.09, 6.1], "800 to 850": [2.2, 0.06, 0.2, 0.05, 2.7], "850 to 900": [0.8, 0.032, 0.0, 0.03, 1.0], "900 to 950": [0.2, 0.023, 0.0, 0.02, 0.4]}}, "dielectric_response": {"method": "Perturbation theory in r²SCAN+rVV10 by our DFT code, on a shifted 2×2×2 mesh, with the ions' part from the harmonic modes at Γ. One soft mode can dominate that part in a cell, so these are medians over every cell.", "known_error": "These weren't themselves checked against measurements. In 356 oxide cells both constants were a median 2% above those of a method in VASP, whose static constant erred by about 25% against measured oxides. That one was 1.6 to 1.8 times too high for five of nine films with much La or Zr, and only 0.4 to 0.6 of the four highest measured constants, those of Nb₂O₅, SrTa₂O₆, LaLuO₃ and a bismuth borate.", "electronic_dielectric_constant": 3.93, "static_dielectric_constant": 13.2, "mean_born_charges_e": {"Ge": 3.41, "In": 3.24, "O": -1.98, "Zn": 2.17}}, "run_times": ["r²SCAN+rVV10 relaxation, perturbation theory with a field and Allen–Feldman sums in our DFT code, 6 runs (96 to 98 atoms): 545 to 621 s each on 16 vCPUs (AMD EPYC)."]}